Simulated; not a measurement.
{"formula": "Ca2TiO4", "space_group": "Pnma", "property": "point defect", "of": {"defect": "Ca vacancy", "site": ["Ca", "4a", 0, 0, 0]}, "method": {"name": "HSE06 supercell at one k-point, with the atoms held where r²SCAN left them after a search in PBEsol, and corrected for its size", "program": "VASP 6.6.1, with our DFT code for the band gap and the permittivities, and pydefect 0.10.1 for the correction", "known_error": "This sort of defect wasn't checked systematically, but donors' levels deeper than 0.1 eV were 0.3 eV from measured ones on average, and anion vacancies' 0.5 eV; it binds localised holes less deeply than our study in r²SCAN, by up to 2 eV in the widest gaps."}, "notes": ["VASP then ran HSE06 on six of the defect's structures and on the perfect cell, with the atoms held. Those are the states that were stable in r²SCAN or might become so, and the hybrid hasn't tested any other charge. The valence-band top is the perfect cell's highest level, moved by r²SCAN's step from its k-point to the true top, and the gap of 5.8 eV is HSE06's by our DFT code.", "The remaining notes are on the crystal's structure and ground state.", "In a wide-gap oxide of Ti, V, Nb, Ta, Mo or W, the gap in r²SCAN is typically 0 to 15% below the measured edge of absorption, by our tests."], "caution": "Some of these results are doubtful; see the notes after them.", "values": {"stable_charges": null, "transition_levels": null}, "structure": {"cell": {"a": 11.356, "b": 6.754, "c": 5.39}, "sites": [["Ca", "4a", 0, 0, 0], ["Ca", "4c", 0.2223, 0.25, 0.4929], ["Ti", "4c", 0.4038, 0.25, 0.9351], ["O", "4c", 0.0479, 0.25, 0.7152], ["O", "4c", 0.4071, 0.25, 0.2755], ["O", "8d", 0.1633, 0.5397, 0.2802]], "relaxed_in": "r²SCAN", "starting_structure": "a guess, made by putting other elements into another crystal's structure, and relaxing or resizing it with learned potentials"}, "ground_state": {"method": "r²SCAN", "program": "our DFT code", "energy_above_hull_meV_per_atom": 0, "magnetic_order": "none"}, "notes_on_the_results": {"notes": ["Charges from +2 to −2 were calculated, in a supercell of 112 atoms whose images lie 12.7 Å apart. There, at one mean-value k-point, away from Γ, VASP relaxed 41 defect structures with PBEsol, and then, with r²SCAN, the best at each charge that the defect held. A relaxation stops, often at its first step in the second functional, once it is predicted to gain under 4 meV more in the first or 8 meV in the second, and that gain is counted. One that runs out of steps may have up to 50 meV left. The size correction (after Kumagai and Oba) uses a static permittivity of 8.2 to 8.6 by axis. Of two sites it is on the one that is lowest at a charge of −2, by 0.74 eV in PBEsol. Its other charges were started only there, and on another site its levels may differ.", "Its levels in HSE06 aren't settled, since not every run finished soundly.", "Counting from the valence-band top, the study from r²SCAN's energies, in the same gap, has (+2/0) at 0.69 eV; (0/−1) unsettled at 0.76 eV; (−1/−2) at 2.08 eV. That study's energy at a charge of −1 isn't plain r²SCAN's, whose self-interaction tends to spread a carrier. The trapped hole's energy is taken from its orbital, as calculated in the same structure without that carrier. Not all of that study's levels are settled.", "These further numbers aren't settled. By HSE06's own states, at +2, 0, −1 and −2, (+2/0) lies 0.85 eV above the valence-band top, (0/−1) lies 1.02 eV above the valence-band top and (−1/−2) lies 1.58 eV above the valence-band top."]}, "run_times": {"this_property": ["Our DFT code, r²SCAN single point (28 atoms, 24 k-points): 15 s on 4 vCPUs (AMD EPYC).", "Our DFT code, HSE06 single point (28 atoms, 18 k-points): 84 s on 16 vCPUs (AMD EPYC).", "Our DFT code, r²SCAN single point with band energies (28 atoms, 64 k-points, bands at 4 k-points): 12 s on 16 vCPUs (AMD EPYC).", "Our DFT code, r²SCAN DFPT Γ-point phonons, permittivity and Born charges with their ground state (28 atoms, 24 k-points, further k-points of its own for the field's response): 58 s on 16 vCPUs (AMD EPYC).", "pydefect, finite-size charge corrections, 47 runs: 2 to 3 s each on 4 vCPUs, summing to 1.8 min.", "Its runs, timed or not, include those on the perfect crystal, and the semilocal search for the defect's structures."]}}